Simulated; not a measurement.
{"material": "amorphous Ho₀.₇Ti₀.₃O₁.₂N₀.₃ on GaN", "family": "amorphous insulators on GaN and silicon carbide", "design": {"channel": "GaN", "host": "Ho", "guest": "Ti", "share": 0.3, "nitrogen": 0.2}, "what": "one cell of amorphous Ho₀.₇Ti₀.₃O₁.₂N₀.₃", "formula": "Ho28Ti12N12O48", "method": "Quenched from the melt with the learned potential PET-MAD, which also gave the vibrations, and relaxed with its cell in r²SCAN (our DFT code). The gap with vibrations is from one snapshot, so its difference from the gap at rest is noisy. A gap is at Γ. It passes over one filled level for every 20 anions, and up to as many empty ones that are spread over fewer than ten atoms. The optical permittivity is from r²SCAN in VASP.", "check_against_measurements": {"summary": "Barriers for holes were compared with 18 photoemission values from three groups, mostly of simple oxides on GaN. A change of insulator within one group's values was 0.63 eV off, against 1.03 eV for predicting no change, but among the metal oxides alone it was hardly better than predicting no change. Barriers for electrons failed the same check (1.6 eV off, no better than no change), and oxynitrides, the interface's own dipole and the other properties are unchecked.", "properties": {"barrier for holes": {"bar": "missed, with an error in a change of 0.63 eV, where 0.5 was allowed and predicting no change gives 1.03", "least_change_taken_as_resolved": "0.65 eV"}}, "failed": {"barrier for electrons": "an error in a change of 1.63 eV, against a bar of 0.50 and 1.60 for predicting no change"}}, "known_limit": "Against 12 measured cases on GaN and SiC, ten of this method's conduction edges were within about 0.8 eV, as often high as low. MgO's was about 3 eV too low, and that of an oxide of Al and Ti 1.5 eV too high. So a change in the barrier for electrons between insulators was no better than predicting none. Where our DFT code holds a lanthanide's 4f shell in the core, it uses pslibrary's PAW files with an added f projector. That projector was set by agreement with VASP, so a repeat in VASP isn't wholly independent.", "caveats": ["The learned potential treated Ho as Y. DFT has Ho with its 4f shell in the core, so the edges leave out any 4f levels.", "By our own rule, a cell is partly crystallised if its cations' strongest Bragg peak is over half a perfect crystal's. Glassy ones have 0.15 to 0.4 of it, and some lie between.", "The hybrid's gaps of these glasses can miss those of real films by about 2 eV either way. Silica's is 9.9 eV against a measured 8.9 (Afanas'ev and Stesmans, 2000), and MgO's barriers on GaN are 2.3 eV for holes and 0.1 for electrons, against a measured 1.2 and 2.8 (Supardan and colleagues, 2019)."], "quench_ps": 13.8, "partly_crystallised": false, "density_g_cm3": 7.255, "optical_permittivity_zz": 4.648, "gap_ev": {"r2scan": 3.267, "hse06": 4.133, "dielectric_dependent_pbe0": 4.594, "dielectric_dependent_pbe0_with_vibrations": 4.308}, "cations": {"Ho": {"anions_around": 6.393, "median_bond_angstrom": 2.29}, "Ti": {"anions_around": 4.667, "median_bond_angstrom": 1.888}}, "largest_force_left_ev_angstrom": 0.032, "structure_from_learned_potential": {"lattice_angstrom": [[11.281, 0.0, 0.0], [0.0, 11.281, 0.0], [0.0, 0.0, 11.281]], "sites_fractional": [["Ti", 0.1303, 0.4596, 0.2501], ["Ti", 0.0846, 0.9288, 0.5372], ["O", 0.1135, 0.3543, 0.5642], ["Ho", 0.882, 0.8792, 0.1214], ["Ho", 0.6564, 0.2798, 0.1371], ["O", 0.5154, 0.3225, 0.0087], ["Ti", 0.8087, 0.8153, 0.4343], ["Ho", 0.5678, 0.4879, 0.918], ["O", 0.5124, 0.6427, 0.2309], ["O", 0.456, 0.6172, 0.7788], ["Ho", 0.094, 0.7326, 0.2931], ["N", 0.6468, 0.8534, 0.8816], ["Ti", 0.1191, 0.9892, 0.079], ["Ho", 0.6087, 0.0057, 0.3008], ["O", 0.8052, 0.9886, 0.9693], ["O", 0.7237, 0.4675, 0.0825], ["N", 0.1243, 0.054, 0.9304], ["Ti", 0.7337, 0.7057, 0.895], ["O", 0.7167, 0.0536, 0.7125], ["O", 0.246, 0.1707, 0.3979], ["Ho", 0.6027, 0.6488, 0.6243], ["Ho", 0.121, 0.8677, 0.8349], ["Ti", 0.7827, 0.9372, 0.8067], ["N", 0.1137, 0.5577, 0.4051], ["O", 0.3667, 0.1472, 0.9599], ["O", 0.7531, 0.2499, 0.9005], ["N", 0.2238, 0.5568, 0.6752], ["O", 0.822, 0.3752, 0.3325], ["Ho", 0.0685, 0.632, 0.0027], ["O", 0.4371, 0.9374, 0.4539], ["Ho", 0.4478, 0.321, 0.6349], ["O", 0.5181, 0.8326, 0.6604], ["Ho", 0.9505, 0.6956, 0.6574], ["O", 0.981, 0.0553, 0.1493], ["Ho", 0.3024, 1.0, 0.3405], ["Ho", 0.3344, 0.8076, 0.5706], ["Ho", 0.0879, 0.4069, 0.7636], ["Ti", 0.2115, 0.4907, 0.5256], ["O", 0.023, 0.7025, 0.8327], ["Ho", 0.9253, 0.1467, 0.9409], ["O", 0.9282, 0.8756, 0.5336], ["O", 0.5821, 0.3547, 0.7665], ["Ti", 0.8853, 0.4326, 0.0648], ["Ho", 0.9006, 0.1232, 0.6362], ["Ho", 0.5741, 0.1839, 0.871], ["Ho", 0.5554, 0.0147, 0.5901], ["O", 0.5534, 0.3701, 0.2848], ["O", 0.7078, 0.5708, 0.7978], ["O", 0.3058, 0.9167, 0.7585], ["N", 0.073, 0.8306, 0.0695], ["O", 0.965, 0.2484, 0.7725], ["O", 0.9001, 0.7785, 0.2934], ["O", 0.8128, 0.2937, 0.5792], ["N", 0.6857, 0.8641, 0.1789], ["N", 0.0019, 0.51, 0.1579], ["O", 0.1257, 0.8132, 0.6416], ["O", 0.9388, 0.984, 0.7763], ["Ho", 0.3863, 0.274, 0.3118], ["Ho", 0.9181, 0.2037, 0.275], ["O", 0.6963, 0.9382, 0.4592], ["N", 0.4565, 0.8865, 0.0388], ["Ho", 0.6747, 0.3076, 0.4376], ["O", 0.2642, 0.9827, 0.1531], ["N", 0.1364, 0.0826, 0.6093], ["O", 0.2824, 0.3111, 0.7812], ["O", 0.9781, 0.1303, 0.4489], ["Ti", 0.6236, 0.9221, 0.0355], ["Ti", 0.2987, 0.5803, 0.8283], ["O", 0.4574, 0.1345, 0.7175], ["O", 0.1811, 0.4859, 0.9161], ["O", 0.5213, 0.1992, 0.492], ["O", 0.8041, 0.7802, 0.7526], ["O", 0.4321, 0.6601, 0.5119], ["O", 0.2158, 0.6297, 0.1788], ["O", 0.5867, 0.4625, 0.5326], ["O", 0.6006, 0.6646, 0.9993], ["O", 0.3896, 0.5251, 0.9797], ["O", 0.8362, 0.7042, 0.0231], ["Ho", 0.3153, 0.3448, 0.9939], ["Ho", 0.2676, 0.1116, 0.7844], ["O", 0.2632, 0.3713, 0.1852], ["N", 0.1759, 0.8674, 0.4162], ["O", 0.0623, 0.331, 0.333], ["N", 0.4451, 0.1054, 0.2335], ["Ho", 0.45, 0.8171, 0.8421], ["O", 0.5933, 0.0853, 0.0497], ["Ho", 0.9392, 0.4418, 0.4657], ["Ho", 0.6933, 0.6558, 0.1707], ["Ti", 0.408, 0.0452, 0.0825], ["Ho", 0.3833, 0.686, 0.096], ["N", 0.7731, 0.677, 0.5023], ["O", 0.2695, 0.7205, 0.9063], ["O", 0.8817, 0.2732, 0.0958], ["O", 0.7232, 0.1595, 0.287], ["Ho", 0.7965, 0.3835, 0.7581], ["O", 0.9335, 0.4565, 0.915], ["O", 0.3437, 0.4096, 0.4653], ["Ti", 0.1222, 0.1991, 0.4934], ["Ho", 0.4806, 0.5342, 0.385], ["O", 0.9398, 0.5003, 0.6577]]}, "structure_after_r2scan": {"lattice_angstrom": [[11.294, 0.374, 0.093], [0.374, 11.108, -0.02], [0.093, -0.02, 11.194]], "sites_fractional": [["Ti", 0.1202, 0.4524, 0.2601], ["Ti", 0.0864, 0.9316, 0.5341], ["O", 0.1132, 0.3466, 0.5752], ["Ho", 0.8787, 0.8784, 0.1208], ["Ho", 0.6591, 0.2823, 0.1304], ["O", 0.5153, 0.3294, 0.0047], ["Ti", 0.8168, 0.797, 0.4367], ["Ho", 0.5613, 0.4943, 0.9107], ["O", 0.4953, 0.6479, 0.2213], ["O", 0.4443, 0.6081, 0.7687], ["Ho", 0.0918, 0.7353, 0.3055], ["N", 0.6557, 0.8604, 0.8719], ["Ti", 0.1158, 0.9857, 0.0864], ["Ho", 0.613, 0.0074, 0.3067], ["O", 0.8171, 0.9888, 0.9623], ["O", 0.7167, 0.4714, 0.0823], ["N", 0.1235, 0.0549, 0.937], ["Ti", 0.7416, 0.7056, 0.8829], ["O", 0.7257, 0.0587, 0.7089], ["O", 0.2497, 0.1721, 0.4006], ["Ho", 0.6031, 0.6365, 0.6092], ["Ho", 0.1306, 0.8744, 0.834], ["Ti", 0.7971, 0.9361, 0.8027], ["N", 0.0941, 0.5588, 0.4135], ["O", 0.3614, 0.159, 0.9636], ["O", 0.7503, 0.2576, 0.9072], ["N", 0.2026, 0.5591, 0.6762], ["O", 0.8132, 0.3766, 0.3314], ["Ho", 0.0552, 0.6324, 0.011], ["O", 0.4443, 0.944, 0.4602], ["Ho", 0.4451, 0.3219, 0.6352], ["O", 0.5277, 0.8246, 0.6599], ["Ho", 0.9909, 0.6877, 0.6596], ["O", 0.9729, 0.0505, 0.155], ["Ho", 0.3082, 0.9985, 0.3425], ["Ho", 0.3431, 0.8208, 0.5753], ["Ho", 0.0853, 0.4038, 0.7725], ["Ti", 0.1944, 0.4826, 0.5307], ["O", 0.0461, 0.7037, 0.8368], ["Ho", 0.9252, 0.147, 0.9433], ["O", 0.9479, 0.8404, 0.5227], ["O", 0.5814, 0.3573, 0.7595], ["Ti", 0.8808, 0.4327, 0.0689], ["Ho", 0.9018, 0.1311, 0.6379], ["Ho", 0.5788, 0.1891, 0.8677], ["Ho", 0.5637, 0.0085, 0.5962], ["O", 0.5487, 0.3677, 0.2812], ["O", 0.7012, 0.5735, 0.7868], ["O", 0.318, 0.9206, 0.762], ["N", 0.0742, 0.8269, 0.0752], ["O", 0.9624, 0.2485, 0.7747], ["O", 0.9, 0.7765, 0.2895], ["O", 0.8115, 0.3046, 0.5774], ["N", 0.6822, 0.8671, 0.1742], ["N", 0.9963, 0.5014, 0.1622], ["O", 0.1435, 0.8202, 0.6438], ["O", 0.9504, 0.9812, 0.7638], ["Ho", 0.3902, 0.2701, 0.319], ["Ho", 0.9157, 0.2035, 0.2829], ["O", 0.7037, 0.927, 0.4623], ["N", 0.4566, 0.8917, 0.0313], ["Ho", 0.6708, 0.3069, 0.4345], ["O", 0.2635, 0.9817, 0.1566], ["N", 0.1449, 0.0804, 0.6119], ["O", 0.2846, 0.3168, 0.7783], ["O", 0.9835, 0.1088, 0.4522], ["Ti", 0.6193, 0.9258, 0.0294], ["Ti", 0.2869, 0.5867, 0.8264], ["O", 0.462, 0.1355, 0.72], ["O", 0.1796, 0.491, 0.9202], ["O", 0.524, 0.1949, 0.4888], ["O", 0.8302, 0.7731, 0.7549], ["O", 0.4385, 0.67, 0.5034], ["O", 0.2083, 0.6236, 0.1878], ["O", 0.5728, 0.4601, 0.5215], ["O", 0.5967, 0.673, 0.9844], ["O", 0.3843, 0.5362, 0.9819], ["O", 0.8397, 0.6992, 0.0178], ["Ho", 0.3173, 0.3555, 0.002], ["Ho", 0.2741, 0.1156, 0.7901], ["O", 0.2611, 0.3647, 0.1932], ["N", 0.1857, 0.8685, 0.4162], ["O", 0.0544, 0.3254, 0.3435], ["N", 0.4453, 0.0989, 0.2337], ["Ho", 0.4601, 0.8059, 0.8422], ["O", 0.5918, 0.0907, 0.0433], ["Ho", 0.9094, 0.466, 0.4681], ["Ho", 0.6735, 0.6616, 0.1584], ["Ti", 0.4006, 0.0483, 0.0828], ["Ho", 0.3578, 0.697, 0.0944], ["N", 0.7807, 0.6495, 0.4907], ["O", 0.2759, 0.7328, 0.9049], ["O", 0.8809, 0.2713, 0.0999], ["O", 0.7247, 0.1571, 0.2857], ["Ho", 0.7987, 0.3874, 0.7607], ["O", 0.933, 0.4543, 0.9179], ["O", 0.3373, 0.4137, 0.4669], ["Ti", 0.1209, 0.1961, 0.4952], ["Ho", 0.4615, 0.5359, 0.3753], ["O", 0.9394, 0.5, 0.6663]]}, "run_times": ["r²SCAN and HSE06 on the channel's crystal in our DFT code (4 atoms): 11 s on 16 vCPUs (Intel Xeon).", "melt, quench and vibrations of the glass with PET-MAD, 6 runs (100 atoms): 1,833 to 1,997 s each on 4 vCPUs (AMD EPYC).", "r²SCAN relaxation of the glass in our DFT code, 6 runs (100 atoms): 248 to 917 s each on 16 vCPUs (AMD EPYC, Intel Xeon).", "levels of the glass in our DFT code, once with HSE06 and twice with dielectric-dependent PBE0, 6 runs (100 atoms): 270 to 608 s each on 16 vCPUs (AMD EPYC, Intel Xeon).", "melt and quench of the insulator on the channel with PET-MAD, 10 runs (284 atoms): 1,240 to 1,895 s each on 16 vCPUs (AMD EPYC).", "r²SCAN relaxation of the stack in our DFT code, 10 runs (374 atoms): 400 to 1,281 s each on 16 vCPUs (AMD EPYC, Intel Xeon)."]}